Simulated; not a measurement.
{"formula": "Zr2TiSnO8", "space_group": "P2", "property": "large polarons", "method": {"name": "r²SCAN, by Fröhlich's model and Feynman's solution of it, from the band masses, the Born charges and the vibrations at Γ", "program": "dft", "known_error": "In our tests on six simple semiconductors and halides, the electrons' coupling lay within 20% of the value that follows from measurements in five (listed by Devreese, arXiv:cond-mat/0004497) and was half of it in CuCl (whose measured phonon we took from memory), and holes, edges of d or f bands and compounds of Pb, Bi or Po weren't tested."}, "notes": ["Spin–orbit coupling is left out. Where an edge is made of the levels of Sn, other than s levels, it can change that carrier's mass severalfold, and the other values change with the mass.", "Masses are in electron masses, at the polar phonons' energy from each band edge, and α is the Fröhlich coupling. The model leaves out short-range forces, which can trap a carrier whatever its α.", "Here k is in the reciprocal vectors of the cell that is given.", "The remaining notes are on the crystal's structure and ground state.", "In a wide-gap oxide of Ti, V, Nb, Ta, Mo or W, the gap in r²SCAN is typically 0 to 15% below the measured edge of absorption, by our tests."], "values": {"electron_frohlich_coupling": 3.65, "electron_polaron_binding_meV": 311, "electron_polaron_mass_m_e": 7.4, "hole_frohlich_coupling": null, "hole_polaron_binding_meV": null, "hole_polaron_mass_m_e": null, "mean_longitudinal_polar_phonon_meV": 81}, "structure": {"cell": {"a": 4.824, "b": 5.693, "c": 5.15, "beta": 90.73}, "sites": [["Zr", "1a", 0, 0, 0], ["Zr", "1d", 0.5, 0.1359, 0.5], ["Ti", "1b", 0, 0.6456, 0.5], ["Sn", "1c", 0.5, 0.5064, 0], ["O", "2e", 0.2189, 0.9277, 0.6696], ["O", "2e", 0.2297, 0.7189, 0.1882], ["O", "2e", 0.2558, 0.4471, 0.6658], ["O", "2e", 0.2825, 0.2262, 0.1675]], "relaxed_in": "r²SCAN", "starting_structure": "a calculated one from the Materials Project"}, "ground_state": {"method": "r²SCAN", "program": "dft", "energy_above_hull_meV_per_atom": 52, "magnetic_order": "none"}, "notes_on_the_results": {"notes": ["ε∞ is 4.93 and ε₀ is 25.5, and 1/ε∞ − 1/ε₀, as a mean over directions, is 0.163. The longitudinal polar modes that screen most lie between 44 and 97 meV.", "Electrons, at a point near k = (0.19, 0, −0.37): the conductivity mass is 2.6, and α uses ⟨√m⟩² = 2.9. Summed over the polar modes, α is 3.65, and with a mean phonon of 81 meV the length √(ħ/2mω) is 4.0 Å. The polaron is bound by 311 meV, and its mass is 7.4. With the band's anisotropy, the coupling adds to the polaron's mass, to first order, as α = 4.59 would in a round band. By direction and band, the masses run from about 1.2 to 12 or more, so one mass stands for them only roughly. So heavy a carrier, with so short a length, may really be a small polaron, which this model doesn't describe.", "Holes, at Γ: the conductivity mass is 3.6, and α uses ⟨√m⟩² = 2.9. Summed over the polar modes, α is 3.64, and with a mean phonon of 81 meV the length √(ħ/2mω) is 4.0 Å. The polaron is bound by 311 meV, and its mass is 8.6. By direction and band, the masses run from about 1.7 to 9.7 or more, so one mass stands for them only roughly. So heavy a carrier, with so short a length, may really be a small polaron, which this model doesn't describe. Many carriers would lie further from the edge than the band was followed, so the conductivity mass and the polaron's mass are rough. The band is no ellipsoid, and by a rough estimate its warping could change the polaron's mass by a tenth to a fifth. None of these numbers for the holes counts as a value, since in r²SCAN another valley at a point near k = (0.39, 0, 0.07), or a flat stretch of the band, lies within 0.05 eV of their edge, and the model leaves that out.", "Each band within 0.12 eV of an edge is calculated out to 0.4 Å⁻¹ from it, and interpolated smoothly between the calculated directions. The conductivity mass is from the carriers' mean squared speed in those bands, by Boltzmann's weights. Their kT is set to two fifths of the phonons' energy, so that a parabolic band's current would be carried at that energy.", "For the coupling and the range of masses, a band is taken as a parabola in each direction, which understates α and the polaron's mass where it flattens further out. Where it doesn't reach the phonons' energy, the parabola is fitted where it comes nearest to that, and is rough. In the coupling, a split-off band counts by its Boltzmann factor at 300 K, or is left out if it's over 0.04 eV away and flat in some direction. A polaron's mass is the conductivity mass times the factor that Feynman's whole solution gives for the ellipsoid that best fits its band."]}, "run_times": {"this_property": ["r²SCAN DFPT Γ-point phonons, permittivity and Born charges with their ground state (12 atoms, 72 k-points, further k-points of its own for the field's response): 5 s on one H100 GPU.", "r²SCAN single point with band energies (12 atoms, 72 k-points, bands at 393 k-points): 26 s on 16 vCPUs (Intel Xeon).", "r²SCAN single point with band energies, 5 runs (12 atoms, 72 k-points): from 19 s (bands at 1 k-point) to 51 s (bands at 105 k-points) on 4 vCPUs (Intel Xeon), summing to 2.4 min.", "Together these used 16 vCPU-minutes and 5 s of an H100."]}}